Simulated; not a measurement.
{"formula": "CsI", "space_group": "Pm-3m", "property": "relaxed structure and ground state", "method": {"name": "vdW-DF3-opt2", "program": "VASP 6.6.1", "in_general": "The crystal is relaxed with density functional theory in VASP, a plane-wave PAW code, using vdW-DF3-opt2, a nonlocal van der Waals functional, with spin. DFT starts from a learned potential's guess (PET-MAD or PET-OMat) where that lies near the starting structure, and from the starting structure too where the guess goes far. A few collinear magnetic orders are tried wherever a moment survives, and the relaxation keeps the starting symmetry unless such an order lowers it. All this is at 0 K, for perfectly ordered crystals, without zero-point energy, spin–orbit coupling or a Hubbard U. VASP gives the energies, forces and stresses, and our own optimiser moves the atoms and the cell, with the stress corrected for the finite cutoff.", "caveats": ["Spin–orbit coupling, which is left out, may narrow this gap. In our tests on 207 iodides, pooled over methods from PBE and r²SCAN to hybrids and G₀W₀, it took 0.2 eV off the gap in the median, and up to 0.5."]}, "values": {"volume_Å3_per_atom": 45.94, "density_g_per_cm3": 4.7, "formation_energy_eV_per_atom": -1.61, "band_gap_eV": 3.84, "least_direct_gap_eV": 3.92, "magnetic_order": "none"}, "structure": {"cell": {"a": 4.512}, "sites": [["Cs", "1a", 0, 0, 0], ["I", "1b", 0.5, 0.5, 0.5]], "relaxed_in": "vdW-DF3-opt2", "starting_structure": "a measured one from the Crystallography Open Database", "before_relaxation": {"space_group": "Pm-3m", "cell": {"a": 4.567}, "sites": [["Cs", "1a", 0, 0, 0], ["I", "1b", 0.5, 0.5, 0.5]]}}, "measured": ["Measured at an unlisted temperature: a = 4.567 Å (Wyckoff, Crystal Structures, volume 1, 1963; COD 9008790). The relaxed volume is 3.6% smaller."], "notes_on_the_results": {"notes": ["Relaxed CsI: space group Pm-3m, 2 atoms in the primitive cell, 45.94 Å³ per atom, 4.70 g/cm³", "Neighbours: Cs has 8 I at 3.91 Å [CsI₈ cube]. I has 8 Cs at 3.91 Å.", "Formation energy: −1.610 eV per atom, from bcc Cs (space group Im-3m) and solid I₂ (space group Cmce).", "Magnetism: no moments survive from a start with parallel spins.", "Band gap (vdW-DF3-opt2): 3.84 eV, indirect, from M to Γ. The least direct gap is 3.92 eV, at Γ. Spin–orbit coupling, which is left out, may narrow this gap. In our tests on 207 iodides, pooled over methods from PBE and r²SCAN to hybrids and G₀W₀, it took 0.2 eV off the gap in the median, and up to 0.5."]}, "run_times": {"this_calculation": ["VASP, vdW-DF3-opt2 single point (2 atoms, 54 k-points, spin-polarised, light settings): 11 s on 16 vCPUs (Intel Xeon).", "The learned potential PET-OMat, finite-difference Hessian to precondition DFT's relaxation, 2 runs (2 atoms): 8 to 9 s each on 4 vCPUs (AMD EPYC).", "VASP, vdW-DF3-opt2 relaxation, 2 runs (2 atoms): 39 s (54 k-points, 4 steps) and 60 s (256 k-points, 3 steps) on 16 vCPUs.", "VASP, vdW-DF3-opt2 single point with band energies (2 atoms, 5×5×5 k-mesh, bands at 71 k-points): 22 s on 16 vCPUs (AMD EPYC).", "Together these used 36 vCPU-minutes."]}}